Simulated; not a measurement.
{"formula": "TiCrFeGa", "space_group": "F-43m", "property": "band gap and magnetic moments under pressure", "method": {"name": "r²SCAN, from cells of slightly less and more volume with the shape and atoms relaxed, at 0 K", "program": "dft", "known_error": "In our tests of r²SCAN on nine mostly stiff crystals without moments, the gap's dE/d ln V was on average 1.0 eV from the measured one and its dE/dP 7 meV per GPa, though a soft crystal's error per GPa can be many times that, and those tests say nothing of a magnet's slopes."}, "notes": ["The remaining notes are on the crystal's structure and ground state.", "r²SCAN puts the magnetic metals Cr, Fe and Co too low in energy beside many of their compounds, so one that has been made can seem unstable, most of all where that element is among its competing phases.", "r²SCAN can choose the wrong magnetic order, or give one to a crystal that really has none."], "caution": "The crystal's structure or ground state is in some doubt; see the notes after the results.", "structure": {"cell": {"a": 5.953}, "sites": [["Ti", "4a", 0, 0, 0], ["Cr", "4c", 0.25, 0.25, 0.25], ["Fe", "4d", 0.75, 0.75, 0.75], ["Ga", "4b", 0.5, 0.5, 0.5]], "relaxed_in": "r²SCAN", "starting_structure": "a calculated one from the Open Quantum Materials Database"}, "values": {"gap_slope_with_pressure_meV_per_GPa": -19.6, "gap_slope_with_log_volume_eV": 2.81, "least_direct_gap_slope_with_log_volume_eV": 3.03, "log_moment_slope_with_log_volume": 1.16, "hydrostatic_bulk_modulus_GPa": 143}, "ground_state": {"method": "r²SCAN", "program": "dft", "energy_above_hull_meV_per_atom": 58, "band_gap_eV": 0.24, "magnetic_order": "ferromagnetic"}, "notes_on_the_results": {"notes": ["With 1% less and more volume (steps of 0.01 in ln V), and the shape and atoms relaxed, in the same magnetic order, the pressure changes by +1.47 and −1.39 GPa, which is a bulk modulus of 143 GPa.", "The r²SCAN gap changes by −28 meV when squeezed and by +28 meV when stretched, so dE/d ln V is 2.81 eV and dE/dP is −19.6 meV per GPa.", "The least direct gap changes by −30 meV when squeezed and by +30 meV when stretched, so its dE/d ln V is 3.03 eV and its dE/dP is −21.1 meV per GPa.", "The integral of the spin density's size, which is 1.15 μB per atom, changes by −1.13% when squeezed and by +1.20% when stretched, so d ln m/d ln V is 1.16. The net moment doesn't change.", "The remaining notes are on the crystal's structure and ground state.", "Calculated moments can open a gap as narrow as this crystal's in one that is really a metal, as r²SCAN's do in TaSe₂, though a real gap may also be wider."]}, "run_times": {"this_property": ["r²SCAN relaxation in a fixed cell, 3 runs (4 atoms, 9×9×9 k-mesh, spin-polarised, 1 step): 14 to 16 s each on 4 vCPUs (Intel Xeon), summing to 46 s.", "r²SCAN single point with band energies, 3 runs (4 atoms, 9×9×9 k-mesh, spin-polarised): from 15 s (bands at 100 k-points) to 17 s (bands at 99 k-points) on 4 vCPUs (Intel Xeon), summing to 47 s.", "Together these used 6.2 vCPU-minutes."]}}